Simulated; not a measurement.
{"formula": "YMg6Ag6", "space_group": "Immm", "property": "electric field gradients and quadrupole couplings", "method": {"name": "r²SCAN", "program": "dft", "known_error": "In our tests on 74 crystals, 83 quadrupole couplings of various elements lay typically 10% from the measured ones, and within 25% four times in five, though small ones can be far off."}, "notes": ["The gradients are for atoms at rest. Vzz is the tensor's principal value of largest size. A coupling is the size of eQVzz/h, for the isotope's tabulated quadrupole moment Q (Stone, IAEA, INDC(NDS)-0833, 2021). A site's number counts its element's sites in the structure's order."], "caution": "Some of these results are doubtful; see the notes after them.", "values": {"sites": {"Y": {"Vzz_1e21_V_per_m2": -1.08, "asymmetry": 0.16}, "Mg1": {"Vzz_1e21_V_per_m2": 0.84, "asymmetry": 0.25, "Vzz_axis": "along b (along its bonds to Mg and Y)", "isotope": "25Mg", "quadrupole_coupling_size_MHz": 4.06, "highest_NQR_line_MHz": 1.2}, "Mg2": {"Vzz_1e21_V_per_m2": -0.53, "asymmetry": 0.82, "Vzz_axis": "along b", "isotope": "25Mg", "quadrupole_coupling_size_MHz": 2.54, "highest_NQR_line_MHz": 0.691}, "Mg3": {"Vzz_1e21_V_per_m2": -1.0, "asymmetry": 0.47, "Vzz_axis": "along b", "isotope": "25Mg", "quadrupole_coupling_size_MHz": 4.8, "highest_NQR_line_MHz": 1.38}, "Ag1": {"Vzz_1e21_V_per_m2": 5.79, "asymmetry": 0.88}, "Ag2": {"Vzz_1e21_V_per_m2": 7.43, "asymmetry": 0.32}}}, "structure": {"cell": {"a": 5.568, "b": 9.478, "c": 9.79}, "sites": [["Y", "2a", 0, 0, 0], ["Mg", "4g", 0, 0.3419, 0], ["Mg", "4i", 0, 0, 0.3468], ["Mg", "4j", 0.5, 0, 0.1932], ["Ag", "4h", 0, 0.2776, 0.5], ["Ag", "8k", 0.25, 0.25, 0.25]], "relaxed_in": "r²SCAN", "starting_structure": "a calculated one from the Alexandria database"}, "ground_state": {"method": "r²SCAN", "program": "dft", "energy_above_hull_meV_per_atom": 60, "magnetic_order": "none"}, "notes_on_the_results": {"notes": ["At Mg2, a coarser mesh of k-points changes the gradient by 5%.", "At Y, Ag1 and Ag2, a coarser mesh of k-points may change the gradient by up to a quarter, or by 0.04 × 10²¹ V/m² where it is small.", "Where the asymmetry is near 1, Vzz's sign and axis say little."]}, "run_times": {"this_property": ["r²SCAN single point with electric field gradients, 2 runs (13 atoms): 23 s (360 k-points) and 34 s (768 k-points) on 16 vCPUs (Intel Xeon)."]}}